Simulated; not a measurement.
{"material": "amorphous Hf₆₉Al₃₁ oxide", "family": "amorphous high-κ oxides", "design": {"base": "Hf", "second": "Al", "second_percent": 31, "third": null, "third_percent": 0, "fourth": null, "fourth_percent": 0, "nitrogen": 0}, "nominal_atomic_percent": {"Al": 10.9, "Hf": 24.25, "O": 64.85}, "method": "The learned potential PET-MAD-S 1.6 cooled 6 melts of about 99 atoms (starting temperature 4000 to 4500 K) at 87 to 98 K/ps, with its pressure corrected to DFT's, to 45% of their starting temperature, and then to 300 K in a few ps. r²SCAN+rVV10 then relaxed each glass's atoms and volume at 0 K. Springs kept the hot anions from pairing. So fast a quench leaves more disorder than a real glass has, and the composition may really crystallise or unmix. VASP then calculated the cells in r²SCAN+rVV10 at one k-point, without spin. A cell counts as relaxed if no force is over 0.15 eV/Å. A learned potential proposes how the ions follow a strain or a field, and directions in which it slides are pinned. That can leave one cell's modulus a fifth too high. The moduli are Voigt's averages, an upper bound. Neighbours are counted within 1.32 times the cation's usual distance to its three nearest anions, and their means are over the cations. The mean bond length averages each kind of bond's median. The formation energy is from the elements' crystals and molecules, whose runs had their own cutoff and k-meshes, with no correction. The electrons' responses are plain r²SCAN's. The spectrum is of independent electrons on a finer mesh, with the empty bands raised by HSE06's shift. Tauc's line is fitted where α is 30,000 to 200,000 per cm, and no gap is given where it ends well below the cells' lowest transitions. The index is at 633 nm, from ε∞ in a finite field, with that spectrum's dispersion.", "check_against_measurements": {"summary": "Against measurements on dense films and bulk glasses of oxides and oxynitrides, this method's mean error, and its root-mean-square error in a change, were: density 1% low and 5% (45 cases); Young's modulus 18% low and 21% (29 cases); index 1% high and 3% (34 cases); dielectric constant κ 3% low and 37% (76 cases); Tauc gap 13% low and 23% (31 cases, and 1 with no value). Over amorphous materials of all sorts, they were 1% high and 2% for 50 bond lengths, and 1% high and 13% for 53 coordination numbers. No formation energy or thermal conductivity was compared.", "properties": {"density": {"bar": "met", "least_change_taken_as_resolved": "12%"}, "Young's modulus": {"bar": "missed, with an error in a change of 21% (23% among films), against a bar of 11% and 64% for predicting no change", "least_change_taken_as_resolved": "26%"}, "refractive index": {"bar": "missed, with an error in a change of 4.1% among films, against a bar of 3.5% and 19% for predicting no change", "least_change_taken_as_resolved": "7%"}, "dielectric constant κ": {"bar": "missed, with an error in a change of 37% (45% among films), against a bar of 15% and 90% for predicting no change", "least_change_taken_as_resolved": "57%"}, "Tauc gap": {"bar": "missed, with an error in a change of 23%, against a bar of 9% and 39% for predicting no change", "least_change_taken_as_resolved": "26%"}, "mean bond length": {"bar": "missed, with an error in a change of 2.7% among films, against a bar of 2% and 22% for predicting no change", "least_change_taken_as_resolved": "4%"}, "mean coordination number": {"bar": "missed, with an error in a change of 13% (15% among films), against a bar of 10% and 69% for predicting no change", "least_change_taken_as_resolved": "17%"}}}, "density_g_per_cm3": {"mean": 8.019, "standard_error": 0.092, "cells": 6}, "youngs_modulus_gpa": {"mean": 155.204, "standard_error": 6.385, "cells": 6}, "refractive_index": {"mean": 1.993, "standard_error": 0.012, "cells": 4}, "static_dielectric_constant": {"mean": 15.819, "standard_error": 0.83, "cells": 4}, "tauc_gap_ev": {"mean": 5.648, "standard_error": 0.082, "cells": 4}, "mean_coordination": {"mean": 5.904, "standard_error": 0.059, "cells": 6}, "mean_bond_length_angstrom": {"mean": 2.039, "standard_error": 0.007, "cells": 6}, "formation_energy_ev_per_atom": {"mean": -3.591, "standard_error": 0.01, "cells": 6}, "reuss_lower_bound_on_youngs_modulus_gpa": 132.263, "neighbours": {"Al": {"O": {"number": 4.641, "median_distance_angstrom": 1.815}}, "Hf": {"O": {"number": 6.465, "median_distance_angstrom": 2.11}}, "O": {"Al": {"number": 0.773, "median_distance_angstrom": 1.815}, "Hf": {"number": 2.424, "median_distance_angstrom": 2.11}}}, "spectrum": {"note": "Near and below the gap it includes the defect states that so fast a quench leaves.", "photon_energy_ev": [4.6, 5.1, 5.6, 6.1, 6.6, 7.1, 7.6, 8.1, 8.6], "epsilon_2": [0.0, 0.0, 0.048, 0.252, 0.968, 2.141, 3.32, 4.246, 4.649]}, "notes_on_the_results": {"remarks": ["HSE06's highest filled and lowest empty levels at Γ, which may be a defect's, lie 5.65, 5.65, 5.23, 5.43 eV apart in the cells. It puts the six levels on each side of the gap 1.13 eV further apart, on average, than r²SCAN does.", "Tauc's line is fitted to the cells' mean r²SCAN spectrum of independent electrons, raised by that much, where α is 30,000 to 200,000 cm⁻¹. α first reaches 10,000 cm⁻¹ at 5.70 eV and 100,000 cm⁻¹ at 6.50 eV.", "The cells' own indices are 2.013, 1.973, 2.015, 1.969, and those cells' mean density is 7.981 g/cm³."]}, "run_times": ["melt and quench on the learned potential PET-MAD-S 1.6 (with VASP's single points, to correct its pressure), 6 runs (97 to 102 atoms): 4,498 to 11,721 s each on 4 vCPUs (AMD EPYC).", "r²SCAN+rVV10 relaxation in VASP, 6 runs (97 to 102 atoms): 195 to 548 s each on 16 vCPUs (AMD EPYC).", "r²SCAN response to a field in VASP, 4 runs (97 to 102 atoms): 680 to 2,172 s each on 16 vCPUs (AMD EPYC, Intel Xeon).", "r²SCAN+rVV10 force constants in VASP, 4 runs (97 to 102 atoms): 450 to 761 s each on 16 vCPUs (AMD EPYC, Intel Xeon).", "r²SCAN+rVV10 elastic constants in VASP, 6 runs (97 to 102 atoms): 684 to 2,254 s each on 16 vCPUs (AMD EPYC, Intel Xeon).", "HSE06 levels in VASP, 4 runs (97 to 102 atoms): 152 to 263 s each on 16 vCPUs (AMD EPYC, Intel Xeon).", "r²SCAN optical spectrum in VASP, 4 runs (97 to 102 atoms): 457 to 1,112 s each on 16 vCPUs (AMD EPYC)."]}